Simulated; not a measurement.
{"formula": "Zn2P2O7", "space_group": "C2/c", "property": "orbital make-up of the electronic states", "method": {"name": "r²SCAN, with Löwdin's projections of the states", "program": "our DFT code", "known_error": "In our tests on 61 crystals, our DFT code and VASP agreed within 0.05 eV on a centre and 1 point on a share nine times in ten, but another choice of orbitals often changes a share by 10 to 60% of itself, and typically moves a centre by 0.1 eV, or by 0.3 for an early metal's d and 0.7 for a metal's p."}, "notes": ["Our DFT code projects the states on free atoms' orbitals, made orthogonal by Löwdin's method, and our own script averages over energy, so counts and shares are approximate.", "A shell's centre is the mean energy of the middle 80% of its filled states, over all its element's atoms, and its marks are the means around their 10% and 90% points. Its count includes its share of the bonds, so a formally empty shell has one too.", "What a shell has below the lowest energy that is counted, as in the 2s bands of N, O and F, is left out, so its count can be short.", "In our tests against measurement (in arXiv:1505.05245 and arXiv:2007.11150), r²SCAN put the d states of Zn and Cd 1.6 to 3.2 eV too high.", "Energies are from the valence-band top, and states are counted down to −12 eV, or −17 for Zn 3d. A shell may have gaps between its marks, so its centre is a mean and needn't be a level. Weight in a distant band can pull a mark far out, and the centre too.", "The shares of the highest filled and the lowest empty state are means over any states that are degenerate with them. Those within 0.3 eV can differ, since a flatter band nearby can outweigh that state.", "The remaining notes are on the crystal's structure and ground state.", "The gap in r²SCAN is typically 20 to 30% too narrow, by our tests."], "caution": "Some of these results are doubtful; see the notes after them.", "structure": {"cell": {"a": 19.649, "b": 8.263, "c": 9.131, "beta": 99.79}, "sites": [["Zn", "8f", 0.0143, 0.1873, 0.0399], ["Zn", "8f", 0.1632, 0.3184, 0.1617], ["Zn", "8f", 0.1842, 0.3117, 0.7104], ["P", "8f", 0.0658, 0.4794, 0.8614], ["P", "8f", 0.1027, 0.0083, 0.3198], ["P", "8f", 0.2385, 0.0199, 0.5374], ["O", "4e", 0, 0.5897, 0.25], ["O", "8f", 0.0405, 0.0062, 0.9], ["O", "8f", 0.0495, 0.3616, 0.4272], ["O", "8f", 0.0829, 0.3438, 0.9759], ["O", "8f", 0.0942, 0.152, 0.2127], ["O", "8f", 0.1199, 0.1445, 0.7466], ["O", "8f", 0.1233, 0.493, 0.7677], ["O", "8f", 0.1642, 0.0623, 0.4488], ["O", "8f", 0.2113, 0.4896, 0.5729], ["O", "8f", 0.2344, 0.1419, 0.1168], ["O", "8f", 0.2454, 0.3394, 0.3547]], "relaxed_in": "r²SCAN", "starting_structure": "a measured one from the Crystallography Open Database"}, "values": {"filled_shells": {"Zn 3d": {"electrons_per_atom": 10.0, "centre_eV": -4.05, "lower_mark_eV": -5.5, "upper_mark_eV": -2.1}, "P 3p": {"electrons_per_atom": 1.1, "centre_eV": -5.77, "lower_mark_eV": -9.4, "upper_mark_eV": -2.3}, "O 2p": {"electrons_per_atom": 5.1, "centre_eV": -3.38, "lower_mark_eV": -7.4, "upper_mark_eV": -0.7}}, "shares_within_0.3_eV_of_the_valence_band_top_percent": {"O 2p": 84, "Zn 3d": 14, "the rest": 2}, "shares_within_0.3_eV_of_the_conduction_band_bottom_percent": {"O 2p": 3, "the rest": 97}, "shares_of_the_highest_filled_state_percent": {"O 2p": 82, "Zn 3d": 16, "the rest": 1}, "shares_of_the_lowest_empty_state_percent": {"O 2p": 1, "the rest": 99}}, "ground_state": {"method": "r²SCAN", "program": "our DFT code", "energy_above_hull_meV_per_atom": 0, "magnetic_order": "none"}, "notes_on_the_results": {"notes": ["The rest of the states lies in shells that aren't named, such as most elements' outer s, or in no orbital, as between the atoms. At the conduction-band bottom it is so large that the named shells are a poor description. Most metals' empty p shells aren't projected on, so their neighbours' counts and shares take in part of that weight."]}, "run_times": {"this_property": ["Our DFT code, r²SCAN single point with density of states (66 atoms, 48 k-points, 448-point k-mesh for the density of states): 5.3 min on 16 vCPUs (AMD EPYC)."]}}